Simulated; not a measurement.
{"formula": "ZrCu2Zn10", "space_group": "Fmmm", "property": "optical response and colour of a metal", "method": {"name": "r²SCAN", "program": "dft", "known_error": "In our tests on 21 metals, its reflectance near 633 nm missed the measured one by 4 percentage points in the median, but by 19 to 28 in copper, TiN and AuAl₂, and in an earlier test by 38 in VN."}, "notes": ["The spectrum is that of independent particles, without local fields or spin–orbit coupling. The free electrons' damping isn't calculated, but taken as 0.1 eV. The transitions between bands are smeared by 0.1 eV, and their lifetimes, which would smooth peaks and dips, are left out.", "A reflectance is a flat surface's at normal incidence, and the colour is that of its mirror reflection in daylight. They and ε are means over polarisations. The film is free-standing and has that mean ε, and the sunlight is AM1.5G. The sphere is far smaller than the wavelength, and a value for a range is a mean over photon energy. The dip is the lowest clear local minimum from 390 to 750 nm, and its place is only rough.", "The lowest plasmon is taken as the first energy at which ε₁ rises through zero with an ε₂ under 2, or under 5 if that zero is sharp. The strongest peak of energy loss can lie far higher. Over 8 eV ε₁ often grazes zero, so the plasmon can be many eV wide, and another zero could have counted. Its energy hasn't been tested against measurement."], "structure": {"cell": {"a": 4.986, "b": 12.133, "c": 12.144}, "sites": [["Zr", "4a", 0, 0, 0], ["Cu", "8e", 0.25, 0.25, 0], ["Zn", "8d", 0.25, 0, 0.25], ["Zn", "16m", 0, 0.1087, 0.3951], ["Zn", "16m", 0, 0.1776, 0.1705]], "relaxed_in": "r²SCAN", "starting_structure": "a calculated one from the Alexandria database"}, "values": {"unscreened_plasma_energy_of_free_electrons_eV": 5.16, "least_unscreened_plasma_energy_over_polarisations_eV": 4.55, "polarisation_of_plasmon_and_onset": "along a", "lowest_plasmon_eV": 13.1, "interband_onset_eV": null, "reflectance_percent": {"450 nm": 53, "550 nm": 52, "633 nm": 56, "650 nm": 58}, "permittivity_at_633_nm": {"ε1": -3.4, "ε2": 17}, "dip_in_reflectance": {"wavelength_nm": 480, "reflectance_percent": 51}, "interband_ε2": {"0.5 eV": 72, "0.75 eV": 59, "1 eV": 44, "1.25 eV": 32, "1.5 eV": 24, "2 eV": 17, "3 eV": 24, "5 eV": 6.2}, "plasmonic_quality_−ε1/ε2_at_633_nm": 0.2, "colour_CIELAB": {"L*": 78, "a*": 2, "b*": 0, "C*": 2}, "sunlight_absorbed_by_an_opaque_piece_percent": 36, "daylight_through_a_10_nm_film_percent": 25, "width_of_hyperbolic_range_eV": 0.0, "absorption_of_a_small_sphere_in_water_um2_per_um3": {"400 to 700 nm": 13, "700 to 1350 nm": 4.5}, "mean_interband_ε2_from_800_to_2500_nm": 44}, "ground_state": {"method": "r²SCAN", "program": "dft", "energy_above_hull_meV_per_atom": 3, "magnetic_order": "none"}, "notes_on_the_results": {"notes": ["The free electrons' plasma energy is 5.16 eV (6.2 along a, 4.6 along b and 4.6 along c). The plasmon is given for light polarised along a, where the crystal conducts best. That polarisation's ε₁ first rises through zero at 2.57 eV, but with an ε₂ of 13 that is too damped to count as a plasmon. The lowest zero that is sharp, or has little loss, is the plasmon at 13.10 eV.", "Up to 8 eV, the mean ε₂ of the transitions between bands has a local peak of 24 at 3.0 eV. For light polarised along a, the ε₂ of the transitions between bands is already over 1 at 0.3 eV, the lowest energy that is looked at, so no onset is given. A clear window, in which it stays under 1 just above the plasmon, is looked for only where the plasmon lies under 5 eV.", "At 633 nm, by axis, ε is −11 + 16i along a, −0.71 + 19i along b and 0.98 + 17i along c. Depending on the polarisation, it reflects 66% along a, 54% along b and 50% along c, a contrast of 16 points.", "The absorption of a small sphere of it in water has no strong, clear peak between 0.5 and 5 eV, but rises to 59 μm² per μm³ by 5 eV. The sphere's plasmon needs ε₁ near −3.5 and a small ε₂.", "From 1.93 eV to 2.56 eV, ε₁ is negative for one polarisation and positive for another, and that is the widest of several such stretches. But to count as hyperbolic it has to be larger in size than ε₂ in both, and no such range is 0.05 eV wide. Within that stretch it comes nearest at 2.24 eV, where ε is −5.8 + 13i along a, 5.5 + 20i along b and 8.7 + 20i along c."]}, "run_times": {"this_property": ["r²SCAN single point with independent-particle optics (13 atoms, 375 k-points, 150 bands, k·p interpolation between the k-points): 2.8 min on 4 vCPUs (AMD EPYC)."]}}